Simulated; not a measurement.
{"molecule": "Sc(OH)(OiPr)2", "what": "The cross section and rate for the ionisation of hydroxodiisopropoxoscandium by electrons, with its polarisability, in the gas", "formula": "C6H15O3Sc", "ligands": {"OH": "hydroxo", "OiPr": "isopropoxo"}, "about": "Each species is calculated as one molecule in vacuum, in its lowest form found. Molecules are chosen to fill series, and some have never been made.", "series": ["The ions of M(OH)(OiPr)2, in the gas", "The ions of Sc(OiPr)2X, in the gas", "The ions of Sc(OH)X2, in the gas"], "method": {"structure": "The lowest form found of the neutral, a singlet, from starts that the learned potential OrbMol-v2 proposed. It was relaxed in ωB97X-D3(BJ), in PySCF.", "cross_section": "The binary-encounter-Bethe (BEB) model of Kim and Rudd (Phys. Rev. A 50, 3954), a formula with no fitted constant, on the binding and kinetic energies of Hartree–Fock orbitals from PySCF 2.15.1. Those are in def2-TZVP. The level with the largest share (82%) of the orbital that ωB97X-D3(BJ)'s ion lacks is moved to ωB97M-V's vertical ionisation energy, as is any that lies above that, and the others keep Hartree–Fock's energies, which are often too deep. The rates depend strongly on those levels, so they're rougher than the peak. It's the total over all the ions that a collision gives, but leaves out excitation followed by autoionisation. Orbitals of like energies are listed together. Atoms beyond Ne have that basis uncontracted, and SBKJC core potentials, after Huo and Kim (Chem. Phys. Lett. 319, 576). Ionisation from those cores is left out.", "on_G₀W₀'s_levels": "The same sum, on ωB97X-D3(BJ)'s orbitals in that basis, with their binding energies from PySCF's G₀W₀ (density-fitted, by analytic continuation), and with no level moved. Each estimates a band of the photoelectron spectrum, without spin–orbit coupling, though beyond about 20 eV a real band often breaks up into satellites. Levels that DFT puts deeper than 40 eV only keep DFT's energies, and are marked so. A level's make-up is Löwdin's, in the free atoms' orbitals.", "dipole_and_polarisability": "ωB97M-V without its VV10 term, in PySCF, with all electrons in x2c-TZVPPall and diffuse functions. The polarisability is the electronic part alone, from the dipole in small static fields."}, "checks_against_measurements": ["On 1 measured peak cross section of a transition metal's compound, BEB on Hartree–Fock's levels is off by 0.30 Å² (2.0%), but that is too few to judge. BEB on G₀W₀'s levels is off by 9.7%.", "The rates, and the cross sections away from the peak, aren't checked.", "On 23 measured first photoelectron bands of transition metals' compounds (mostly closed shells), G₀W₀ is off by a mean of 0.25 eV (2.6%) and at most 0.7 eV, which passes the limit of 5% that was set beforehand. Their deeper levels aren't checked.", "On 16 measured polarisabilities (of hydrides, halides, three metallocenes and OsO4), ωB97M-V is off by a mean of 0.31 Å³ (3.6%), which passes the limit of 6% that was set beforehand, as do its trends. It had no case like this one, so this counts as unchecked."], "vertical_ionisation_energy_eV": {"ωB97M-V": 9.45, "PBE0-D3(BJ)": 8.9, "r²SCAN-D4": 8.5, "B2GP-PLYP-D3(BJ)": 9.59}, "Hartree–Fock_orbitals_[binding_eV,kinetic_eV,electrons]": [[11.1, 52.4, 2, "moved to the ionisation energy"], [11.4, 49.8, 6], [12.7, 55.4, 4], [13.5, 34.9, 6], [13.8, 35.6, 2], [14.3, 39.3, 4], [14.4, 27.2, 4], [15.9, 34.7, 4], [16.4, 35.8, 4], [17.3, 33.9, 2], [17.5, 44.1, 4], [21.1, 40.9, 4], [25.2, 35.0, 4], [27.7, 41.7, 4], [33.9, 74.6, 2], [35.0, 69.2, 4], [44.1, 56.4, 6], [71.6, 32.5, 2], [305.5, 436.0, 12], [558.0, 794.4, 6]], "BEB_cross_section_Å²": {"10 eV": 0.0584, "12 eV": 0.426, "15 eV": 2.13, "20 eV": 7.05, "30 eV": 14.7, "50 eV": 21.6, "70 eV": 23.5, "100 eV": 23.5, "200 eV": 19.3, "500 eV": 11.6, "1000 eV": 7.1}, "its_peak": {"eV": 82, "Å²": 23.8}, "BEB_rate_coefficient_for_Maxwellian_electrons_m³_per_s": {"kT = 2 eV": {"value": 3.4e-16, "with_the_methods'_highest_and_lowest_ionisation_energies": [3.3e-16, 4.5e-16]}, "kT = 3 eV": {"value": 3.3e-15, "with_the_methods'_highest_and_lowest_ionisation_energies": [3.2e-15, 3.7e-15]}, "kT = 5 eV": {"value": 2.5e-14, "with_the_methods'_highest_and_lowest_ionisation_energies": [2.4e-14, 2.6e-14]}, "kT = 10 eV": {"value": 1.4e-13, "with_the_methods'_highest_and_lowest_ionisation_energies": [1.4e-13, 1.5e-13]}}, "on_G₀W₀'s_levels": {"G₀W₀_levels_[binding_eV,kinetic_eV,electrons,make-up]": [[9.7, 58.0, 2, "72% O 2p"], [10.1, 53.6, 6, "61% O 2p"], [11.2, 56.5, 4, "86% O 2p"], [12.6, 34.7, 6, "52% C 2p, 33% H 1s"], [12.8, 35.0, 2, "43% C 2p, 34% H 1s"], [13.3, 41.3, 4, "44% C 2p, 26% O 2p"], [13.7, 27.6, 4, "59% C 2p, 38% H 1s"], [14.6, 33.6, 4, "60% C 2p"], [15.2, 36.9, 4, "53% C 2p"], [15.8, 54.6, 2, "63% O 2p"], [16.0, 34.2, 4, "51% C 2p, 21% O 2p"], [19.0, 41.9, 4, "27% H 1s, 26% C 2s"], [22.3, 35.9, 4, "48% C 2s, 33% H 1s"], [24.1, 43.7, 4, "50% C 2s, 22% H 1s"], [29.4, 70.6, 6, "63% O 2s"], [38.5, 56.1, 4, "97% Sc 3p"], [39.5, 55.3, 2, "94% Sc 3p"], [61.3, 32.1, 2, "97% Sc 3s", "DFT's"], [279.6, 435.5, 12, "99% C 1s", "DFT's"], [521.8, 793.8, 6, "100% O 1s", "DFT's"]], "BEB_cross_section_Å²": {"10 eV": 0.0303, "12 eV": 0.893, "15 eV": 3.51, "20 eV": 9.48, "30 eV": 18.0, "50 eV": 25.4, "70 eV": 27.2, "100 eV": 26.9, "200 eV": 21.8, "500 eV": 13.0, "1000 eV": 7.92}, "its_peak": {"eV": 78, "Å²": 27.4}, "BEB_rate_coefficient_for_Maxwellian_electrons_m³_per_s": {"kT = 2 eV": 5.6e-16, "kT = 3 eV": 4.9e-15, "kT = 5 eV": 3.4e-14, "kT = 10 eV": 1.8e-13}, "agreement": "Its first level, at 9.70 eV, is 3% above ωB97M-V's vertical ionisation energy. Its peak is 15% above that on Hartree–Fock's levels, and its rate at kT = 3 eV is 50% above theirs."}, "in_ωB97M-V": {"dipole_moment_D": 0.35, "mean_polarisability_Å³": 18.4}, "atoms_in_ωB97X-D3(BJ)_Å": "Sc 0.000 0.000 0.000; O -0.885 1.374 -0.945; H -1.339 2.065 -1.422; C -0.623 -2.815 2.654; C -1.356 -2.644 1.325; C -1.121 -3.826 0.387; O -0.946 -1.455 0.702; H -0.804 -1.947 3.306; H -0.958 -3.722 3.183; H 0.463 -2.895 2.477; H -2.442 -2.571 1.529; H -1.476 -4.768 0.834; H -0.044 -3.928 0.171; H -1.653 -3.671 -0.565; C 3.348 -1.408 1.466; C 3.192 -0.122 0.657; C 3.671 1.105 1.429; O 1.851 0.047 0.278; H 4.402 -1.588 1.734; H 2.758 -1.342 2.396; H 2.983 -2.272 0.888; H 3.800 -0.212 -0.265; H 4.737 1.017 1.695; H 3.089 1.218 2.359; H 3.536 2.015 0.824", "run_times": ["ωB97X-D3(BJ) relaxations of a neutral species, with its vibrations, and its single points in four functionals and with spin–orbit coupling, and its ions at that structure, its Hartree–Fock orbitals and its dipole in small fields, in PySCF (25 atoms): 1,123 s on 16 vCPUs (AMD EPYC).", "ωB97X-D3(BJ) single points of a neutral and its cation, with the neutral's Hartree–Fock orbitals and G0W0 levels, in PySCF (25 atoms): 363 s on 16 vCPUs (AMD EPYC)."]}